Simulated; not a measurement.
{"formula": "CsSn", "space_group": "I4_1/acd", "property": "Mössbauer parameters", "of": {"nucleus": "119Sn"}, "method": {"name": "r²SCAN", "program": "dft", "known_error": "In our tests its isomer shifts missed 27 measured ones by 0.12 mm/s on average, and its splittings were typically a quarter off, and too large for tin(II)."}, "notes": ["The parameters are for atoms at rest. Velocities are for the γ ray of 23.87 keV. The splitting has the sign of eQVzz, for the excited level's tabulated quadrupole moment Q of −132 mb (Stone, IAEA, INDC(NDS)-0833, 2021).", "The isomer shift is against CaSnO₃ or SnO₂, from the density at the nucleus by a straight line that is fitted to the measured shifts of 27 sites. How well it ranks similar crystals hasn't been tested.", "Spin–orbit coupling is left out, which can move the gradients at and beside Sn. In our tests it moved some heavy elements' by next to nothing, and Bi's in Bi₂Se₃ by over half."], "values": {"sites": {"Sn": {"isomer_shift_mm_per_s": 2.28, "quadrupole_splitting_mm_per_s": 0.34, "Vzz_1e21_V_per_m2": -3.92, "asymmetry": 0.56, "Vzz_axis": "at 35° to its shortest bond (to Sn)"}}}, "structure": {"origin_choice": 2, "cell": {"a": 12.257, "c": 20.059}, "sites": [["Cs", "16e", 0.1425, 0, 0.25], ["Cs", "16f", 0.1197, 0.3697, 0.125], ["Sn", "32g", 0.0623, 0.1466, 0.427]], "relaxed_in": "r²SCAN", "starting_structure": "a measured one from the Crystallography Open Database"}, "ground_state": {"method": "r²SCAN", "program": "dft", "energy_above_hull_meV_per_atom": 0, "magnetic_order": "none"}, "notes_on_the_results": {"notes": ["By Löwdin's projections, Sn's valence shell holds 1.53 s and 2.70 p electrons, of which the p orbital along the axis of Vzz holds 0.93 electrons, and the two across it 0.89 each on average. These counts move charge from anions to cations, so they compare only between sites with like neighbours, and to about 0.03 electron. In our tests an imbalance of under 0.2 electron followed the gradient poorly. In a few test crystals an s electron was worth about +3.6 mm/s of shift, and a p electron −0.4.", "The remaining notes are on the crystal's structure and ground state.", "At its size, the gap in r²SCAN is typically 20 to 40% too narrow, by our tests, and can be under half the real one."]}, "run_times": {"this_property": ["r²SCAN single point with electric field gradients (32 atoms, 3×3×3 k-mesh): 29 s on 16 vCPUs (Intel Xeon).", "r²SCAN single point (32 atoms, 3×3×3 k-mesh): 26 s on 16 vCPUs (Intel Xeon).", "Together these used 15 vCPU-minutes."]}}